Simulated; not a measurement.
{"formula": "TiAl2", "space_group": "I4_1/amd", "property": "barrier to an atom's migration", "of": {"atom": "Al", "mechanism": "vacancy", "path": "the easiest that leads in all three directions"}, "method": {"name": "r²SCAN in a supercell, on paths from nudged elastic bands in the learned potential PET-MAD", "program": "The DFT code, with UPET 0.3.1 and ASE 3.30 for the paths", "known_error": ""}, "notes": ["The barrier is the least energy, above the lowest form of one isolated vacancy, at which the hops that were found join into one network in three directions. The energy to make the vacancy, its binding to other defects, and zero-point motion are left out.", "The supercell has 108 atoms and repeats every 11.8 Å, with the crystal's lattice held. The vacancy is neutral, since the crystal is a metal.", "The potential's own figures and the size corrections come from structures that the learned potential PET-MAD relaxed and DFT didn't. The potential was trained on r²SCAN.", "Each energy has its own size correction, for the strain between the defect and its periodic copies, which the potential finds in a cell of 216 atoms.", "An element's sites are numbered in the order in which the structure lists them.", "The search follows a limited number of forms and hops, and can miss a lower path.", "Fixed settings of the search for hops, unless a run says otherwise: BFGS relaxes the defect's forms to 0.015 eV/Å or for 150 steps, whichever comes first. Each hop is first relaxed halfway along, in up to 5 of the roomiest ways past the atoms in between. Only hops that may bear on a barrier, and a few more, get a band, by one of those ways. Another way gets one only if its middle lies below that band's top, so a lower way can be missed. A band starts with 5 to 9 images between its ends, and has springs of 1 eV/Å² and the improved tangent. FIRE moves it to 0.3 eV/Å or for 25 steps, and then, with its top image climbing and looser limits for the others, to 0.04 eV/Å or for 80 steps. A band that passes a resting place is split there. A top image that hasn't settled is then moved on its own, by BFGS. A hop is given up if its ends relax to other places, if over 0.12 eV/Å is left on its top image, or if an atom jumps over 2.2 Å between images. In a larger cell BFGS relaxes each form and saddle to 0.01 eV/Å or for 110 steps, with a saddle kept from moving along its unstable mode, or along its band if none is found. It counts as lost there if its fastest atom's distance to one of its 4 nearest neighbours changes by over 0.3 Å. Any band still running 120 minutes into the search is stopped, and so is any relaxation at 180 minutes.", "Fixed settings of the denser bands in PET-MAD: up to 12 hops that still have no saddle, and may decide the easiest path or the barrier that was asked for, get such bands from two starts, and keep the lower. Those have 7 to 35 images between their ends, whatever number the run has set, and springs of 5 eV/Å². FIRE moves them whole for up to 250 steps, and only then do their top images climb, by BFGS. They are given up 220 minutes into the search, and in this potential the search's other two limits on time are 180 minutes longer than usual.", "Fixed settings of DFT's correction of a hop: it takes up to 10 quasi-Newton steps, which start from the potential's force constants and move no atom over 0.2 Å. They end once the next is predicted to change the energy by under 0.02 eV, or 0.06 after the last that is allowed, and that change is added. A saddle whose first forces reach 0.15 eV/Å (rms) is also tested by a step off it, if any step is left."], "structure": {"origin_choice": 2, "cell": {"a": 3.95, "c": 24.167}, "sites": [["Ti", "8e", 0, 0.25, 0.2971], ["Al", "8e", 0, 0.25, 0.125], ["Al", "8e", 0, 0.25, 0.7887]], "relaxed_in": "r²SCAN", "starting_structure": "a calculated one from the Materials Project"}, "values": {"barrier_in_all_three_directions_eV": 1.65, "hops_calculated_in_DFT": [{"between": "Al2 and Al2", "length_Å": 2.72, "direction": "in the ac plane", "saddle_above_the_lowest_form_eV": 1.37}, {"between": "Al1 and Al2", "length_Å": 2.87, "direction": "in the bc plane", "saddle_above_the_lowest_form_eV": 1.65}, {"between": "Al1 and Al2", "length_Å": 2.87, "direction": "in the bc plane", "saddle_above_the_lowest_form_eV": 1.77}], "neighbours_of_the_moving_atom": {"at_the_limiting_saddle": "2 Al at 2.54 Å and 2 Ti at 2.58 Å", "nearest_other_atom_there": "Al at 3.05 Å", "nearest_Al_there_had_they_not_moved": "2.42 Å", "nearest_Al_when_it_is_on_its_lattice_site": "6 at 2.72 to 2.87 Å"}, "size_correction_in_the_barrier_eV": -0.01, "by_the_learned_potential_alone": {"barrier_in_all_three_directions_eV": 1.6, "energies_along_the_limiting_hop_without_size_correction_eV": [0.01, 0.43, 1.21, 1.61, 1.38, 0.79, 0.44], "limiting_hop_bows_by_Å": 0.0}}, "ground_state": {"method": "r²SCAN", "program": "dft", "energy_above_hull_meV_per_atom": 0, "magnetic_order": "none"}, "notes_on_the_results": {"notes": ["As the potential relaxes it, without DFT, the vacancy is lowest at Al1. It is 0.43 eV higher at Al2.", "For the vacancy, DFT's energy is that of a structure which the potential relaxed and DFT didn't, since DFT's forces on it were already small. The path also needs 1 other kind of hop, with a lower saddle, which this calculation left to the potential. Only hops between Al's own sites were tried, though in an alloy a path through another element's may be lower.", "On the potential's vacancy and saddle, r²SCAN found forces of 0.06 eV/Å (rms). Relaxing the saddle in r²SCAN moved atoms by up to 0.04 Å. That took 1 step for the saddle.", "Of 9 candidate hops, the potential has a finished band for 4. The search dropped 3 of the 9 beforehand, for lying over about 5 eV halfway or for sliding to another resting place. With no correction for the cell's size, it has the limiting hop's top at 1.61 eV. The lowest hop that this calculation left to the potential is one from Al1 to Al1, of 2.79 Å along ⟨110⟩, with its top at 1.04 eV. Those with no finished band include one from Al1 to Al1, of 3.95 Å along a, whose roughly relaxed middle lies at 2.86 eV.", "The easiest path, which crosses the crystal in the ab plane, takes 1.06 eV, by a calculation that rests partly on structures which only the potential relaxed.", "In the supercell the potential has 1.04 eV for the saddle that limits its own easiest path, and on the same structures, with no atom moved, a second potential, PET-OMat, has 1.08 eV."]}, "run_times": {"this_property": ["The learned potential PET-MAD, relaxations and nudged elastic bands for a vacancy's hops, then single points of the smaller cell in PET-OMat (107 atoms, at least 4 paths, minima and saddles relaxed again with 215 atoms): 3.5 min on 16 vCPUs (AMD EPYC).", "The learned potential PET-MAD, finite-difference Hessian to precondition DFT's steps, 4 runs (107 atoms): 98 s to 2.0 min each on 4 vCPUs, summing to 7.2 min.", "r²SCAN single point, 7 runs (107 atoms, 32 k-points): 46 s to 3.0 min each on 16 vCPUs (Intel Xeon), summing to 13 min.", "Together these used 4.8 vCPU-hours."]}}